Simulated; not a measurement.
{"material": "amorphous Ti₀.₈Hf₀.₂O₂ on monolayer MoS₂", "family": "amorphous insulators on monolayer channels", "design": {"channel": "MoS2", "host": "Ti", "guest": "Hf", "share": 0.2, "nitrogen": 0}, "what": "one periodic stack of amorphous Ti₀.₈Hf₀.₂O₂ and monolayer MoS₂, with two interfaces", "formula": "Hf8Mo12Ti32H8O84S24", "method": "A stack is periodic, with one perfect trigonal prismatic sheet of 12 formula units between the two faces of a film of the insulator. The film was melted and quenched alone by the learned potential PET-MAD, with every mass set to 25 u, and four hydrogens on each face, which extra anions balance (two H₂O in an oxide). Restraints kept it within 21 Å, the anions apart, and each hydrogen on an anion near its face. That potential, with D3's dispersion, laid the sheet on the film and set the stack's height. Then r²SCAN+rVV10 relaxed its atoms for up to about eight steps at Γ, and r²SCAN at one other k-point lined up the sheet and the film's middle by the potentials at their atoms. The insulator's edges are medians over 6 cells of the glass alone, which PET-MAD quenched and r²SCAN relaxed. They are from PBE0 with 1/ε∞ of exact exchange, in one snapshot of PET-MAD's zero-point and 300 K vibrations. The sheet is cut from the 2H crystal, as r²SCAN+rVV10 relaxes that. Its edges are the free sheet's in HSE06, each moved as spin–orbit coupling moves r²SCAN's. The code is our DFT code, but for the crystal, the spin–orbit shifts and the glass's ε∞, which are VASP's.", "check_against_measurements": {"summary": "This method failed its check, against 20 barriers for holes by photoemission on MoS₂ and WS₂ of one or more layers. A change of insulator was 1.31 eV off (root mean square), where 0.5 was allowed and predicting no change gives 1.28. The values were 1.0 eV off, and the worst, one each of TiO₂ and ZnO, 2.5 eV. Three changes of channel on silica were 0.95 eV off, against 0.57. Six conduction edges by internal photoemission were from 0.4 eV too low to 1.4 eV too high. These figures are from before hydrogen was tethered to the anions in the melt. The channel's gap, which the barrier for electrons subtracts, is unchecked, as are the density, the permittivity and the bonds.", "properties": {}}, "caveats": ["The barriers rest on the dipoles of the film's faces, which the potential and the assumed amount of hydrogen set, and the standard errors leave that out. The potential feels no long-range field, and nothing keeps a film unpolarised. So a stack's barriers are for the film's middle, between faces whose own can differ by 2 eV. An insulator that is grown on a sheet may meet it quite differently, and its screening of the sheet's gap isn't included.", "A stack has a gap if r²SCAN gives it over 0.3 eV at its one k-point. The others are averaged in, and the mean is unsound if they are the majority.", "By our own rule, a cell is partly crystallised if its cations' strongest Bragg peak is over half a perfect crystal's. Glassy ones have 0.15 to 0.4 of it, and some lie between.", "The hybrid's gaps of these glasses can miss those of real films by about 2 eV either way. Silica's is 9.9 eV against a measured 8.9 (Afanas'ev and Stesmans, 2000).", "The quick quench leaves defects in some films, such as molecules of water, or silicon with under four anions."], "against_photoemission": "This very pair wasn't compared. In the check's TiO₂ on monolayer MoS₂, the barrier for holes is within 0.1 eV of one group's measured value. In the check's TiO₂ on multilayer MoS₂, the barrier for holes is 2.49 eV above one group's measured value. Those two groups' measurements conflict by about 2.5 eV, once the calculated change with thickness is allowed for. This design may miss by another amount.", "this_stack": {"electron_barrier_ev": 0.417, "hole_barrier_ev": 2.302, "r2scan_gap_at_one_k_point_ev": 1.634}, "mean_of_all_stacks": {"electron_barrier_ev": 0.654, "hole_barrier_ev": 2.063, "percent_with_a_gap": 100.0}, "partly_crystallised": false, "strongest_bragg_peak_of_the_cations": 0.279, "closest_pair_across_without_hydrogen": {"atoms": "S–O", "angstrom": 3.02}, "hydrogens_on_no_anion": 0, "oxygens_with_two_or_more_hydrogens": 1, "quench_ps": 13.8, "structure_from_learned_potential": {"lattice_angstrom": [[11.0, 0.0, 0.0], [-5.5, 9.526, 0.0], [0.0, 0.0, 25.89]], "sites_fractional": [["Mo", 0.167, 0.6526, 0.0592], ["S", 0.8347, 0.32, 0.9996], ["S", 0.8346, 0.3193, 0.1197], ["Mo", 0.3345, 0.9866, 0.0593], ["S", 0.0007, 0.6523, 0.9994], ["S", 0.0018, 0.6532, 0.1195], ["Mo", 0.1675, 0.1527, 0.0592], ["S", 0.8345, 0.8195, 0.9991], ["S", 0.8339, 0.8201, 0.1192], ["Mo", 0.3333, 0.4854, 0.0585], ["S", 0.0018, 0.1541, 0.9992], ["S", 0.0012, 0.1531, 0.1192], ["Mo", 0.5009, 0.8192, 0.0588], ["S", 0.1661, 0.4865, 0.9992], ["S", 0.1681, 0.4867, 0.1192], ["Mo", 0.5004, 0.3181, 0.0598], ["S", 0.1678, 0.9862, 0.9993], ["S", 0.1677, 0.9867, 0.1193], ["Mo", 0.6673, 0.653, 0.0591], ["S", 0.3347, 0.3184, 0.9992], ["S", 0.3334, 0.3197, 0.1193], ["Mo", 0.8347, 0.987, 0.059], ["S", 0.5008, 0.6523, 0.9985], ["S", 0.4997, 0.6508, 0.1182], ["Mo", 0.6679, 0.1534, 0.0594], ["S", 0.3337, 0.8197, 0.9992], ["S", 0.3342, 0.8198, 0.1188], ["Mo", 0.8358, 0.486, 0.0599], ["S", 0.5013, 0.153, 0.9995], ["S", 0.501, 0.1522, 0.1196], ["Mo", 0.0011, 0.8191, 0.0594], ["S", 0.6686, 0.4855, 0.0009], ["S", 0.6678, 0.4869, 0.1195], ["Mo", 0.0009, 0.3199, 0.0594], ["S", 0.668, 0.9873, 0.9989], ["S", 0.6683, 0.987, 0.1188], ["O", 0.771, 0.8539, 0.673], ["Hf", 0.5226, 0.0287, 0.3548], ["Ti", 0.6434, 0.784, 0.5452], ["O", 0.1039, 0.8093, 0.413], ["O", 0.9388, 0.3662, 0.402], ["Ti", 0.7641, 0.2278, 0.4274], ["O", 0.46, 0.4324, 0.7668], ["O", 0.313, 0.5986, 0.7914], ["O", 0.7185, 0.0853, 0.4817], ["O", 0.8123, 0.6243, 0.4403], ["Ti", 0.6099, 0.6222, 0.3473], ["O", 0.5734, 0.672, 0.8399], ["O", 0.7905, 0.1965, 0.5759], ["O", 0.1035, 0.5528, 0.5183], ["O", 0.9908, 0.0796, 0.7363], ["O", 0.0221, 0.0526, 0.5187], ["O", 0.7758, 0.9588, 0.5592], ["O", 0.3444, 0.2034, 0.6002], ["Ti", 0.0985, 0.3077, 0.6379], ["O", 0.3144, 0.4221, 0.6182], ["O", 0.4133, 0.1406, 0.3464], ["O", 0.554, 0.8201, 0.493], ["Ti", 0.732, 0.4322, 0.3209], ["O", 0.2597, 0.2348, 0.5193], ["Ti", 0.6692, 0.8704, 0.4137], ["O", 0.5715, 0.4306, 0.3608], ["Ti", 0.8996, 0.7185, 0.5735], ["O", 0.0036, 0.4386, 0.7408], ["O", 0.6728, 0.261, 0.3631], ["Ti", 0.1473, 0.0687, 0.5701], ["O", 0.9908, 0.2054, 0.4585], ["Ti", 0.3048, 0.7518, 0.7594], ["Ti", 0.2838, 0.0117, 0.7138], ["O", 0.1281, 0.7063, 0.7804], ["O", 0.5161, 0.6345, 0.295], ["O", 0.7117, 0.8252, 0.3498], ["Hf", 0.1936, 0.7592, 0.546], ["O", 0.0366, 0.2906, 0.5645], ["O", 0.5745, 0.9555, 0.2943], ["O", 0.9842, 0.8926, 0.6002], ["O", 0.6137, 0.2484, 0.744], ["Ti", 0.9552, 0.4202, 0.5594], ["O", 0.0427, 0.4923, 0.8487], ["O", 0.6771, 0.6597, 0.7432], ["O", 0.5321, 0.6491, 0.4104], ["O", 0.8001, 0.15, 0.775], ["Ti", 0.9496, 0.8088, 0.4512], ["O", 0.5087, 0.419, 0.46], ["O", 0.9271, 0.2324, 0.6708], ["Hf", 0.6663, 0.4504, 0.7515], ["O", 0.8545, 0.4173, 0.6343], ["O", 0.968, 0.7503, 0.2312], ["Hf", 0.343, 0.6236, 0.6354], ["O", 0.7785, 0.6365, 0.3173], ["Hf", 0.0236, 0.578, 0.6775], ["O", 0.2276, 0.3821, 0.4407], ["O", 0.6431, 0.0476, 0.677], ["Ti", 0.2655, 0.7725, 0.4123], ["O", 0.568, 0.4431, 0.6728], ["O", 0.1899, 0.3519, 0.7036], ["O", 0.3759, 0.9565, 0.7617], ["O", 0.0411, 0.6791, 0.6055], ["O", 0.3152, 0.1876, 0.7125], ["Ti", 0.4194, 0.0876, 0.5987], ["O", 0.2367, 0.9644, 0.5635], ["Ti", 0.4116, 0.512, 0.4555], ["O", 0.0945, 0.1331, 0.6301], ["O", 0.0594, 0.9442, 0.3155], ["Ti", 0.9009, 0.8103, 0.2832], ["Ti", 0.5137, 0.9737, 0.4845], ["O", 0.2505, 0.6926, 0.6928], ["O", 0.3071, 0.8403, 0.4803], ["O", 0.7858, 0.4863, 0.8145], ["Ti", 0.9651, 0.5326, 0.7929], ["Ti", 0.9793, 0.2333, 0.7503], ["Ti", 0.7547, 0.2066, 0.6407], ["O", 0.2805, 0.4514, 0.8931], ["O", 0.3008, 0.8826, 0.3517], ["O", 0.8035, 0.8652, 0.449], ["Hf", 0.2024, 0.9989, 0.3696], ["O", 0.5524, 0.6997, 0.6087], ["Ti", 0.7018, 0.4938, 0.4888], ["Ti", 0.3708, 0.3753, 0.7056], ["O", 0.0988, 0.89, 0.7028], ["Ti", 0.4993, 0.2679, 0.4048], ["O", 0.5916, 0.4676, 0.8826], ["Ti", 0.648, 0.6724, 0.6705], ["O", 0.9147, 0.4882, 0.3198], ["O", 0.598, 0.2391, 0.6245], ["O", 0.1185, 0.4925, 0.6274], ["O", 0.5006, 0.041, 0.5452], ["O", 0.7947, 0.8694, 0.251], ["O", 0.4111, 0.5394, 0.524], ["O", 0.1911, 0.589, 0.4167], ["O", 0.5703, 0.4199, 0.5587], ["Ti", 0.5216, 0.663, 0.7751], ["O", 0.775, 0.6315, 0.6301], ["O", 0.4729, 0.8598, 0.4063], ["Ti", 0.1846, 0.4564, 0.8368], ["O", 0.3661, 0.9894, 0.6576], ["Hf", 0.6064, 0.0614, 0.7487], ["O", 0.0159, 0.7771, 0.512], ["O", 0.0982, 0.291, 0.8063], ["O", 0.3403, 0.7576, 0.5866], ["Ti", 0.0682, 0.4188, 0.4525], ["O", 0.3033, 0.1862, 0.4183], ["O", 0.8186, 0.499, 0.5482], ["Hf", 0.9756, 0.963, 0.6778], ["Ti", 0.6823, 0.4322, 0.6145], ["Ti", 0.3859, 0.3771, 0.5607], ["O", 0.5185, 0.8333, 0.7637], ["O", 0.7414, 0.6893, 0.5312], ["O", 0.7182, 0.0621, 0.388], ["O", 0.0574, 0.0035, 0.4219], ["O", 0.668, 0.3666, 0.2573], ["O", 0.5266, 0.7988, 0.2098], ["O", 0.5113, 0.1001, 0.4342], ["Ti", 0.8814, 0.1305, 0.5248], ["Ti", 0.1384, 0.1701, 0.4594], ["O", 0.8673, 0.5629, 0.7215], ["O", 0.453, 0.6044, 0.6972], ["Ti", 0.6151, 0.8259, 0.2714], ["O", 0.8951, 0.3352, 0.496], ["O", 0.685, 0.3446, 0.4545], ["H", 0.9508, 0.4542, 0.3477], ["H", 0.7275, 0.3679, 0.2298], ["H", 0.4661, 0.8364, 0.2026], ["H", 0.0336, 0.7192, 0.2389], ["H", 0.5862, 0.6032, 0.8607], ["H", 0.6166, 0.4712, 0.9186], ["H", 0.3557, 0.4305, 0.8901], ["H", 0.6706, 0.4709, 0.8634]]}, "structure_after_r2scan": {"lattice_angstrom": [[11.0, 0.0, 0.0], [-5.5, 9.526, 0.0], [0.0, 0.0, 25.89]], "sites_fractional": [["Mo", 0.1714, 0.6198, 0.0572], ["S", 0.8392, 0.2871, 0.9969], ["S", 0.838, 0.2859, 0.1178], ["Mo", 0.3383, 0.9535, 0.0568], ["S", 0.0049, 0.6197, 0.9969], ["S", 0.0057, 0.6203, 0.1176], ["Mo", 0.1716, 0.1201, 0.057], ["S", 0.8383, 0.7863, 0.9965], ["S", 0.8381, 0.7875, 0.1173], ["Mo", 0.3383, 0.4535, 0.0568], ["S", 0.0056, 0.121, 0.9966], ["S", 0.0048, 0.1192, 0.1174], ["Mo", 0.5056, 0.7868, 0.0567], ["S", 0.1704, 0.4531, 0.9973], ["S", 0.1722, 0.4535, 0.1177], ["Mo", 0.5044, 0.286, 0.0574], ["S", 0.1711, 0.953, 0.9967], ["S", 0.1716, 0.9533, 0.1173], ["Mo", 0.6718, 0.6206, 0.0572], ["S", 0.3385, 0.2868, 0.9966], ["S", 0.3379, 0.2868, 0.1174], ["Mo", 0.8386, 0.9535, 0.0566], ["S", 0.5052, 0.6199, 0.9964], ["S", 0.5049, 0.62, 0.117], ["Mo", 0.6718, 0.1202, 0.0568], ["S", 0.338, 0.7863, 0.9966], ["S", 0.3387, 0.7872, 0.1168], ["Mo", 0.8395, 0.4532, 0.0576], ["S", 0.5049, 0.1203, 0.9966], ["S", 0.5049, 0.1193, 0.1175], ["Mo", 0.0046, 0.7864, 0.0572], ["S", 0.6725, 0.4528, 0.9981], ["S", 0.6718, 0.4535, 0.1176], ["Mo", 0.005, 0.2866, 0.0575], ["S", 0.672, 0.9538, 0.9963], ["S", 0.6726, 0.9538, 0.1167], ["O", 0.7736, 0.8673, 0.6716], ["Hf", 0.5212, 0.0347, 0.3553], ["Ti", 0.6531, 0.8066, 0.5479], ["O", 0.1143, 0.8407, 0.4176], ["O", 0.9396, 0.3624, 0.4027], ["Ti", 0.7603, 0.243, 0.4284], ["O", 0.4596, 0.4445, 0.768], ["O", 0.3131, 0.6101, 0.7908], ["O", 0.7127, 0.1037, 0.483], ["O", 0.8128, 0.6479, 0.4451], ["Ti", 0.6147, 0.6336, 0.3507], ["O", 0.5685, 0.6774, 0.8403], ["O", 0.7818, 0.2224, 0.5774], ["O", 0.1061, 0.5571, 0.5225], ["O", 0.9948, 0.0914, 0.7334], ["O", 0.0593, 0.0109, 0.5017], ["O", 0.7942, 0.9846, 0.559], ["O", 0.3453, 0.2104, 0.5955], ["Ti", 0.0975, 0.317, 0.6379], ["O", 0.3141, 0.4336, 0.6186], ["O", 0.4137, 0.1502, 0.3464], ["O", 0.5601, 0.8381, 0.4965], ["Ti", 0.7319, 0.4412, 0.3221], ["O", 0.2321, 0.246, 0.5226], ["Ti", 0.6685, 0.8819, 0.415], ["O", 0.5749, 0.4412, 0.3639], ["Ti", 0.9018, 0.7257, 0.5726], ["O", 0.0005, 0.4458, 0.7418], ["O", 0.6715, 0.2685, 0.3634], ["Ti", 0.1528, 0.0731, 0.5669], ["O", 0.9932, 0.2092, 0.4703], ["Ti", 0.305, 0.764, 0.7606], ["Ti", 0.2832, 0.0222, 0.715], ["O", 0.1241, 0.7146, 0.7778], ["O", 0.5168, 0.6392, 0.2986], ["O", 0.7118, 0.8345, 0.3528], ["Hf", 0.1921, 0.7635, 0.5471], ["O", 0.0262, 0.304, 0.5685], ["O", 0.5706, 0.9555, 0.2961], ["O", 0.9858, 0.9034, 0.5974], ["O", 0.6186, 0.2623, 0.7449], ["Ti", 0.9545, 0.4396, 0.5643], ["O", 0.0471, 0.5037, 0.8493], ["O", 0.679, 0.673, 0.7437], ["O", 0.5316, 0.6585, 0.4131], ["O", 0.8015, 0.1573, 0.775], ["Ti", 0.96, 0.8449, 0.4548], ["O", 0.5014, 0.4236, 0.4626], ["O", 0.9257, 0.2423, 0.6709], ["Hf", 0.6675, 0.4634, 0.7537], ["O", 0.853, 0.4317, 0.6382], ["O", 0.9461, 0.7248, 0.2266], ["Hf", 0.3433, 0.6352, 0.6367], ["O", 0.7823, 0.6453, 0.3204], ["Hf", 0.0255, 0.5925, 0.6812], ["O", 0.2215, 0.3856, 0.4369], ["O", 0.6423, 0.0617, 0.6791], ["Ti", 0.2628, 0.7842, 0.414], ["O", 0.5674, 0.456, 0.6745], ["O", 0.1896, 0.3618, 0.7042], ["O", 0.3751, 0.9682, 0.7639], ["O", 0.0372, 0.6796, 0.6061], ["O", 0.3173, 0.1996, 0.712], ["Ti", 0.422, 0.0963, 0.6003], ["O", 0.2379, 0.9662, 0.5682], ["Ti", 0.4038, 0.5156, 0.4547], ["O", 0.0954, 0.1443, 0.6263], ["O", 0.065, 0.9344, 0.3082], ["Ti", 0.9017, 0.8044, 0.2791], ["Ti", 0.5088, 0.9831, 0.4851], ["O", 0.2537, 0.7061, 0.6939], ["O", 0.307, 0.8499, 0.4825], ["O", 0.7849, 0.4924, 0.8166], ["Ti", 0.9641, 0.5402, 0.7949], ["Ti", 0.9803, 0.2425, 0.7498], ["Ti", 0.7528, 0.2241, 0.6444], ["O", 0.2887, 0.4594, 0.89], ["O", 0.2992, 0.889, 0.3522], ["O", 0.8066, 0.8859, 0.4521], ["Hf", 0.2011, 0.0075, 0.3657], ["O", 0.5547, 0.7133, 0.609], ["Ti", 0.7009, 0.5114, 0.489], ["Ti", 0.3711, 0.3874, 0.7068], ["O", 0.0994, 0.9003, 0.7005], ["Ti", 0.499, 0.2752, 0.4056], ["O", 0.5837, 0.47, 0.8828], ["Ti", 0.6507, 0.6851, 0.6706], ["O", 0.9137, 0.4921, 0.3215], ["O", 0.5938, 0.2523, 0.6276], ["O", 0.1178, 0.5038, 0.6309], ["O", 0.5019, 0.0522, 0.5467], ["O", 0.7919, 0.8678, 0.2527], ["O", 0.3964, 0.5443, 0.5224], ["O", 0.1829, 0.5998, 0.421], ["O", 0.5657, 0.4378, 0.5607], ["Ti", 0.5236, 0.6757, 0.7751], ["O", 0.7765, 0.6426, 0.6318], ["O", 0.4691, 0.8686, 0.4091], ["Ti", 0.1877, 0.4654, 0.8362], ["O", 0.3696, 0.0014, 0.6605], ["Hf", 0.6061, 0.0728, 0.7508], ["O", 0.012, 0.765, 0.5134], ["O", 0.1002, 0.3001, 0.806], ["O", 0.3417, 0.7696, 0.5889], ["Ti", 0.0656, 0.4233, 0.4548], ["O", 0.3022, 0.1878, 0.4208], ["O", 0.8112, 0.5055, 0.5498], ["Hf", 0.9789, 0.9756, 0.6745], ["Ti", 0.6774, 0.4448, 0.6155], ["Ti", 0.3774, 0.3867, 0.5599], ["O", 0.5197, 0.8459, 0.764], ["O", 0.7411, 0.7048, 0.5337], ["O", 0.7126, 0.0694, 0.3906], ["O", 0.0437, 0.0225, 0.4073], ["O", 0.6618, 0.3819, 0.259], ["O", 0.5197, 0.7886, 0.2117], ["O", 0.5087, 0.1112, 0.4352], ["Ti", 0.8666, 0.1564, 0.5271], ["Ti", 0.1365, 0.1691, 0.4543], ["O", 0.8665, 0.5745, 0.7241], ["O", 0.4548, 0.617, 0.6979], ["Ti", 0.6131, 0.8267, 0.2723], ["O", 0.8944, 0.3517, 0.4963], ["O", 0.6859, 0.362, 0.4528], ["H", 0.9517, 0.4552, 0.3475], ["H", 0.714, 0.4015, 0.2272], ["H", 0.4499, 0.815, 0.2047], ["H", 0.0234, 0.7069, 0.2291], ["H", 0.5785, 0.6087, 0.8622], ["H", 0.6016, 0.4656, 0.9193], ["H", 0.3566, 0.4283, 0.8877], ["H", 0.6643, 0.4725, 0.8654]]}, "definitions": "The barrier for holes is the channel's valence edge less the insulator's, and that for electrons is the insulator's conduction edge less the channel's. By our own rule, the glass's valence edge passes over one filled level for every 20 anions, which in oxides usually puts it 0.2 to 0.7 eV under the highest, and with nitrogen can put it further. Its conduction edge passes over up to as many empty levels that are spread over fewer than ten atoms.", "run_times": ["r²SCAN and HSE06 on the channel in our DFT code, 2 runs (3 to 12 atoms): 8 to 30 s each on 16 vCPUs (AMD EPYC, Intel Xeon).", "melt, quench and vibrations of the glass with PET-MAD, 6 runs (105 atoms): 1,801 to 2,863 s each on 4 vCPUs (AMD EPYC).", "r²SCAN relaxation of the glass in our DFT code, 6 runs (105 atoms): 238 to 705 s each on 16 vCPUs (AMD EPYC, Intel Xeon).", "levels of the glass in our DFT code, once with HSE06 and twice with dielectric-dependent PBE0, 6 runs (105 atoms): 349 to 1,155 s each on 16 vCPUs (AMD EPYC, Intel Xeon).", "melt and quench of the film with PET-MAD, 16 runs (132 atoms): 1,575 to 3,360 s each on 4 vCPUs (AMD EPYC).", "relaxation of the sheet on the film with PET-MAD and D3, 16 runs (168 atoms): 433 to 799 s each on 4 vCPUs (AMD EPYC).", "r²SCAN+rVV10 relaxation of the stack in our DFT code, 16 runs (168 atoms): 80 to 182 s each on 16 vCPUs (AMD EPYC, Intel Xeon)."]}